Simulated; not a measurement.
{"fragment": "AlH(CH3)2", "formula": "AlC2H7", "covered_by": "Cl*, 12 in the cell, or 8.8 a nm²", "face": "γ-TiAl(110)", "about": "Part of a network of reactions for the thermal atomic layer deposition of TiAl on itself. The slab was cut from the crystal at rev-vdW-DF2's lattice (a = 2.808, c = 4.064 Å), and is 8.4 Å thick, with its lowest 57% of atoms held and Al outermost. Its indices are those of the usual four-atom cell, whose a is √2 times that one. In rev-vdW-DF2 it had the lowest surface energy, by only 1 to 3%, of 8 endings of 5 low-index faces that aren't polar, each in its smallest cell, at chemical potentials midway between those of the film's equilibria with its two neighbouring solids. In rev-vdW-DF2's tests of this slab with Cl, CO and an adatom, a finer k-mesh than the energies' moved an energy of adsorption by up to 0.02 eV (1.3%), a wider cell (where the site was the same) by 0.02 eV (1.4%), and more held layers by 0.09 eV (6.0%), where the percentages are of those energies' mean size. The film is taken to be this form of the crystal, though it may grow in another, or be amorphous. The clean slab has no moment in rev-vdW-DF2, but r²SCAN+rVV10 has a magnetic state that is 5 meV an atom lower, which isn't used.", "method": "Plane-wave PAW DFT in our DFT code. rev-vdW-DF2 made the structures and vibrations, from starts that learned potentials proposed, and r²SCAN+rVV10, optB88-vdW and RPBE are single points on those structures. optB88-vdW is close kin to rev-vdW-DF2, so their agreement shows little. RPBE has no dispersion, so it binds large fragments too weakly, to the slab and to each other. A star marks what is adsorbed. Energies are electronic, with no zero-point energy unless they say so. PET-MAD ran with D3 dispersion. The slab is Al48Ti36, with its lowest 48 atoms held, in a cell of 1.37 nm² by 27.5 Å, with a dipole correction. Its k-mesh is 2×2 shifted for structures and 3×3 for energies, which are extrapolated from a Gaussian smearing of 0.2 eV. Each energy had a search for lower electronic states. rev-vdW-DF2's also tested for a magnet, and the other methods have spin only where it found one. In a bond or a structure the slab's atoms are marked (s) and the layer's (l), and z is from the slab's highest atom under the layer alone. Atoms count as bonded within 1.22 times the sum of their covalent radii plus 0.1 Å, and hollows of different stacking aren't told apart. Wavenumbers are with the slab held still, so by the reduced mass the stretch of a bond to one of its atoms is too low, by up to about half where that atom is much the lighter. The layer is held still too, so the stretch of a heavy atom's bond to one of its light atoms can be several times too low. The layer's copies are spectators, and whatever the equation names is added to them. Every structure has that same count, which stay whole on the slab but are arranged anew, and its energy is taken against the layer alone, as its own search arranged it, which needn't be the lowest way. What is added can squeeze the spectators into the rest of a small cell, which can cost more than on a wide face at this coverage. Only a metal atom that is added, bare or in a complex, may bond to spectators, and not if one of its ligands is their like. Any other bond to one counts as another species, and so as another step. Whether such a layer would form, or last at a process's temperature, isn't tested here.", "the_layer_alone_in_rev-vdW-DF2": {"copies_by_their_bonds": {"Cl to 2 Al": 4, "Cl to 1 Al": 4, "Cl to 1 Al and 2 Ti": 2, "Cl to 2 Al and 2 Ti": 2}, "it_rebuilds_the_face": "It moves atoms of the slab by up to about 1.4 Å."}, "known_errors": ["Against 9 binding energies of H, O and small molecules on Ru, Rh and Ir, derived from measurements, the mean absolute error was 0.33 eV (29% of the mean size) in rev-vdW-DF2, 0.49 (43%) in r²SCAN+rVV10, 0.33 (29%) in optB88-vdW and 0.29 (25%) in RPBE. In rev-vdW-DF2, all of them were too strong. RPBE's error is mostly that of NH₃ and two alkanes, which it binds too weakly or not at all. In rev-vdW-DF2, 7 differences between them of over 0.2 eV (0.61 on average) were 25% off, and 100% had the right sign. So rev-vdW-DF2 missed our pass mark (0.2 eV and 25%, with differences under 50% off and 85% right in sign). Trends between faces are barely tested. No measured case had a halogen, a precursor or a large ligand, or was on Mo or a compound.", "In all 26 whole reactions that were checked against tabulated enthalpies (of metal halides, carbonyls and RuO₄), all four methods put the way from the gaseous precursor to the film too far uphill, by a mean 1.6 to 1.9 eV a molecule (47% to 57% of the mean size). Their spread doesn't show this error, and how it's shared among the steps is unknown.", "That check is of clean faces. Among spectators only two values were checked, water's binding among O on Ru and CO's barrier to burning among O on Rh (with 0.44 of a layer, against the measured 0.5), and the mean absolute error was 0.18 eV (20% of the mean size) in rev-vdW-DF2, 0.33 (37%) in r²SCAN+rVV10, 0.18 (21%) in optB88-vdW and 0.27 (30%) in RPBE. These are too few for a pass.", "A lower arrangement may exist. A fragment that is no step's reactant has seldom had such a start.", "Of 161 random states and tops on covered faces, a search twice as long from another seed found one lower by over 0.1 eV for 29 (18%), by 1.12 eV at most, and only a higher one for 25. It found one for 1 of the 2 that had none.", "In 14 random cases with no spin in the narrower cells, VASP's r²SCAN+rVV10 gave the saddles' heights over their two ends within 0.008 eV of this program's on average (1.0% of their mean size), and 0.04 eV at worst."], "search": "The learned potential PET-MAD relaxed 112 starts, and then 80 changes to the lowest. The starts brought the free molecule down onto the layer or into a hole in it, or took its poses from the clean face, so a lower form may lie behind a barrier. Some were set aside, as one of the slab's atoms left its site (32 starts); it broke up (11 starts). Another learned potential relaxed the lowest again. DFT relaxed 8 of the proposed structures. The given state is from one that was taken from the path of a step.", "reaction": "AlH(CH3)2(g) → AlH(CH3)2*", "its_energy_eV": {"covered": {"rev-vdW-DF2": -1.48, "r²SCAN+rVV10": -1.58, "optB88-vdW": -1.59, "RPBE": -0.66, "range": "0.93 eV, 70% of their mean size (0.11 eV without RPBE)", "signs": "agree"}, "clean": {"rev-vdW-DF2": -1.58, "r²SCAN+rVV10": -1.81, "optB88-vdW": -1.5, "RPBE": -0.85}}, "rise_from_the_clean_face_eV": {"rev-vdW-DF2": 0.1, "r²SCAN+rVV10": 0.23, "optB88-vdW": -0.09, "RPBE": 0.19, "range": "0.32 eV, 210% of their mean size (0.32 eV without RPBE)", "signs": "differ"}, "entrance": "PET-MAD pressed the molecule through the layer onto the slab and lifted it off in several ways, and DFT relaxed only the highest point of the lowest one or two, with the height of its centre held and springs that keep its bonds from stretching far, which can raise it. A point whose layer then moved by over 0.8 Å is passed over, so the easiest way in may be lower. It lay 4.7 Å from the slab, and at -0.48 eV against the free molecule in rev-vdW-DF2. So no clear barrier over the gas was seen, but the potential may hide one further in. The layer moved by up to 0.3 Å in that relaxation, so a point further in may lie higher.", "in_rev-vdW-DF2": {"bonded": "H to 1 Al; Al to a spectator's Cl", "bonded_on_the_clean_face": "Al to 2 Al and 2 Ti; C to 1 Al; H to 1 Al and 1 Ti", "bonds_to_the_slab_Å": {"H10–Al(s)": [1.69]}, "own_bonds_Å": {"Al1–C2": 1.95, "Al1–C6": 1.95, "Al1–H10": 1.74}, "bader_charge_e": 0.06, "bader_charges_e": {"Al1": 2.25, "C2": -0.73, "C6": -0.73}, "work_function_eV": {"the_layer_alone": 5.52, "with_it": 5.17}, "wavenumbers_cm-1": "64 84 95 123 130 135 142 196 214 566 578 603 635 686 708 713 829 1185 1188 1397 1398 1402 1407 1735 2934 2935 2999 3005 3029 3029", "to_the_nearest_spectators_Å": ["Al1–Cl(l) 2.40", "H9–Cl(l) 2.86", "H9–Cl(l) 3.25"], "structure_Å": "Al1 0.00 0.00 3.00; C2 1.45 -0.18 4.28; H3 2.33 0.44 4.05; H4 1.79 -1.22 4.36; H5 1.08 0.12 5.28; C6 -1.90 -0.27 3.34; H7 -2.20 -1.31 3.16; H8 -2.12 -0.04 4.39; H9 -2.55 0.37 2.72; H10 0.31 -0.73 1.45; Al(s) 1.38 -0.74 0.13; Cl(l) 0.26 2.18 2.01; Cl(l) -5.13 0.54 1.49; Cl(l) -2.52 2.06 -0.05"}, "notes": ["AlH(CH3)2* is bound differently on the clean face (Al to 2 Al and 2 Ti; C to 1 Al; H to 1 Al and 1 Ti), so the two faces' values are of unlike states."], "doubts": ["Some of these results are doubtful; see the notes after them."], "notes_on_the_results": {"doubts": ["AlH(CH3)2*, with the layer, moves an atom of the slab by about 1.8 Å, so it doesn't simply lie on the face as that was cut.", "On PET-MAD 13 of 112 starts of AlH(CH3)2* broke up, so it may split where it reaches the slab, as most of those starts put it in a ready hole in the layer. Its state is only the lowest that stayed whole.", "The layer itself may not last. In rev-vdW-DF2 a structure of it in which one of the slab's atoms left its site lay 0.17 eV lower, and was set aside."]}, "run_times": ["a search for a fragment's layers with the learned potential PET-MAD (108 atoms): 5,760 s on 16 vCPUs (AMD EPYC).", "anneals by molecular dynamics, and relaxations with a learned potential, and not DFT (96 atoms): 136 s on one shared H100.", "relaxations with a learned potential, and not DFT, 2 runs (96 to 106 atoms): 2 to 4 s each on one shared H100.", "rev-vdW-DF2 relaxation of a slab in our DFT code, 13 runs (96 to 106 atoms): 103 to 792 s each on 16 vCPUs (AMD EPYC, Intel Xeon).", "rev-vdW-DF2 single point on a slab in our DFT code, with a search for lower electronic states, 9 runs (96 to 106 atoms): 36 to 1,171 s each on 16 vCPUs (AMD EPYC, Intel Xeon).", "a search for a fragment's poses with the learned potential PET-MAD (94 atoms): 965 s on 16 vCPUs (AMD EPYC).", "a search for a fragment's poses among spectators with the learned potential PET-MAD (106 atoms): 2,556 s on 16 vCPUs (AMD EPYC).", "r²SCAN+rVV10 single point on a slab in our DFT code, with a search for lower electronic states, 5 runs (96 to 106 atoms): 179 to 680 s each on 16 vCPUs (AMD EPYC, Intel Xeon).", "optB88-vdW single point on a slab in our DFT code, with a search for lower electronic states, 5 runs (96 to 106 atoms): 58 to 156 s each on 16 vCPUs (AMD EPYC, Intel Xeon).", "RPBE single point on a slab in our DFT code, with a search for lower electronic states, 5 runs (96 to 106 atoms): 37 to 118 s each on 16 vCPUs (AMD EPYC, Intel Xeon).", "rev-vdW-DF2 force constants of an adsorbate by finite differences in our DFT code, 2 runs (106 atoms): 559 to 705 s each on 16 vCPUs (AMD EPYC, Intel Xeon).", "rev-vdW-DF2 relaxation with a molecule's height held in our DFT code, with the learned potential PET-MAD choosing the steps, 2 runs (106 atoms): 146 to 283 s each on 16 vCPUs (AMD EPYC)."]}